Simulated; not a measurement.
{"formula": "ScSe2", "space_group": "C2/m", "property": "elastic stiffness", "method": {"name": "r²SCAN, from the stresses under strains of about 1% with the atoms relaxed, at 0 K", "program": "dft", "known_error": "In our tests of r²SCAN on semiconductors and insulators without moments, the bulk modulus was typically 6% from the measured one (167 crystals), and the shear modulus 4%, mostly too high (57)."}, "notes": ["The constants are the independent ones, in Voigt's notation, with x along a and y in the plane of a and b.", "The first three moduli are a polycrystal's, as Hill's means of Reuss's and Voigt's bounds, and they give the sound speeds and the Debye temperature. The hydrostatic bulk modulus is a single crystal's, in the limit of zero pressure. The minimum conductivity is Cahill's estimate of what vibrations alone would carry in the same solid fully disordered, at high temperature, and isn't the crystal's.", "An elastically stable crystal can still have unstable vibrations.", "The remaining notes are on the crystal's structure and ground state.", "The gap in r²SCAN is typically 20 to 30% too narrow, by our tests."], "structure": {"cell": {"a": 9.176, "b": 4.151, "c": 7.324, "beta": 95.02}, "sites": [["Sc", "4i", 0.1823, 0, 0.2171], ["Se", "4i", 0.1299, 0, 0.8503], ["Se", "4i", 0.3815, 0, 0.548]], "relaxed_in": "r²SCAN", "starting_structure": "a calculated one from the Alexandria database"}, "values": {"bulk_modulus_GPa": 68.0, "shear_modulus_GPa": 30.3, "young_modulus_GPa": 79.1, "poisson_ratio": 0.31, "elastically_stable": true, "elastic_constants_GPa": {"C11": 145, "C12": 49.3, "C13": 41.8, "C22": 77.1, "C23": 57.2, "C33": 110, "C44": 32.9, "C55": 41.8, "C66": 32.6, "C15": -22.6, "C25": 0.4, "C35": -0.7, "C46": 12.1}, "density_g_per_cm3": 4.85, "hydrostatic_bulk_modulus_GPa": 66.2, "bulk_modulus_bounds_GPa": [66.2, 69.9], "shear_modulus_bounds_GPa": [26.8, 33.7], "universal_anisotropy_index": 1.3, "bulk_over_shear_modulus": 2.25, "young_moduli_along_x_y_z_GPa": [101, 40.6, 67.0], "linear_compressibilities_along_x_y_z_per_TPa": [3.37, 8.14, 3.6], "longitudinal_sound_speed_km_per_s": 4.73, "transverse_sound_speed_km_per_s": 2.5, "mean_sound_speed_km_per_s": 2.79, "debye_temperature_K": 292, "minimum_lattice_thermal_conductivity_W_per_m_K": 0.67}, "ground_state": {"method": "r²SCAN", "program": "dft", "energy_above_hull_meV_per_atom": 98, "magnetic_order": "none"}, "notes_on_the_results": {"notes": ["The remaining notes are on the crystal's structure and ground state.", "Another structure of this formula, one from Alexandria in space group C2/m too but with its atoms arranged differently, lies 40 meV per atom below the crystal."]}, "run_times": {"this_property": ["r²SCAN relaxation in a fixed cell for the elastic constants, 5 runs (6 atoms, 144 k-points): from 12 s (3 steps) to 16 s (5 steps) on 4 vCPUs (AMD EPYC), summing to 72 s.", "r²SCAN relaxation in a fixed cell for the elastic constants, 4 runs (6 atoms, 144 k-points): from 11 s (4 steps) to 15 s (5 steps) on 16 vCPUs (AMD EPYC), summing to 53 s.", "Together these used 19 vCPU-minutes."]}}